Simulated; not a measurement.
{"formula": "Bi2SbTe3", "space_group": "P-3m1", "property": "Mössbauer parameters", "of": {"nucleus": "121Sb"}, "method": {"name": "r²SCAN+rVV10", "program": "dft", "known_error": "These runs use's own PAW data, which differ from the ground state's."}, "notes": ["The parameters are for atoms at rest. Velocities are for the γ ray of 37.13 keV. The coupling is eQVzz, for the ground level's tabulated quadrupole moment Q of −543 mb (Stone, IAEA, INDC(NDS)-0833, 2021).", "Spin–orbit coupling is left out, which can move the gradients at and beside Bi, Sb and Te. In our tests it moved some heavy elements' by next to nothing, and Bi's in Bi₂Se₃ by over half."], "caution": "The crystal's structure or ground state is in some doubt; see the notes after the results.", "structure": {"cell": {"a": 4.382, "c": 24.654}, "sites": [["Bi", "2c", 0, 0, 0.1299], ["Bi", "2d", "1/3", "2/3", 0.2955], ["Sb", "2d", "1/3", "2/3", 0.5304], ["Te", "2c", 0, 0, 0.3656], ["Te", "2d", "1/3", "2/3", 0.0603], ["Te", "2d", "1/3", "2/3", 0.7871]], "relaxed_in": "r²SCAN+rVV10", "starting_structure": "a calculated one from the Open Quantum Materials Database"}, "values": {"sites": {"Sb": {"isomer_shift_mm_per_s": -3.01, "quadrupole_coupling_mm_per_s": 3.09, "Vzz_1e21_V_per_m2": -7.05, "asymmetry": 0, "Vzz_axis": "along c"}}}, "ground_state": {"method": "r²SCAN+rVV10", "program": "dft", "energy_above_hull_meV_per_atom": 7, "magnetic_order": "none"}, "notes_on_the_results": {"notes": ["By Löwdin's projections in the DFT code, Sb's valence shell holds 1.83 s and 3.15 p electrons, of which the p orbital along the axis of Vzz holds 1.12 electrons, and the two across it 1.01 each on average. These counts move charge from anions to cations, so they compare only between sites with like neighbours, and to about 0.03 electron. In our tests an imbalance of under 0.2 electron followed the gradient poorly. In a few test crystals an s electron was worth about −19 mm/s of shift, and a p electron +1.", "The isomer shift is against InSb, from the density at the nucleus by a straight line that is fitted to the measured shifts of 16 sites. How well it ranks similar crystals hasn't been tested.", "The remaining notes are on the crystal's structure and ground state.", "The ground state's bands, in r²SCAN+rVV10, touch or overlap only slightly, and that functional can close a real gap."]}, "run_times": {"this_property": ["r²SCAN+rVV10 single point with electric field gradients (12 atoms, 450 k-points): 94 s on 4 vCPUs (Intel Xeon).", "r²SCAN+rVV10 single point with electric field gradients on a coarser k-mesh as a check (12 atoms, 242 k-points): 61 s on 4 vCPUs (Intel Xeon).", "r²SCAN+rVV10 single point (12 atoms, 144 k-points): 32 s on 4 vCPUs (AMD EPYC).", "Together these used 12 vCPU-minutes."]}}